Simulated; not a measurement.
{"formula": "K2UO4", "space_group": "I4/mmm", "property": "electric field gradients and quadrupole couplings", "method": {"name": "r²SCAN", "program": "dft", "known_error": "In our tests on 74 crystals, 83 quadrupole couplings of various elements lay typically 10% from the measured ones, and within 25% four times in five, though small ones can be far off."}, "notes": ["The gradients are for atoms at rest. Vzz is the tensor's principal value of largest size. A coupling is the size of eQVzz/h, for the isotope's tabulated quadrupole moment Q (Stone, IAEA, INDC(NDS)-0833, 2021). A site's number counts its element's sites in the structure's order. The gradients are calculated with harder PAW data than usual, which can change the gradients at elements other than U by about a tenth.", "Spin–orbit coupling is left out, which can move the gradients at and beside U. In our tests it moved some heavy elements' by next to nothing, and Bi's in Bi₂Se₃ by over half.", "The remaining notes are on the crystal's structure and ground state.", "Where empty 5f levels set the gap, that in r²SCAN can be far narrower than a hybrid functional's, and we haven't tested it against measurement.", "With spin–orbit coupling a gap in r²SCAN is usually too narrow, so it needn't be nearer the real one than the gap without."], "structure": {"cell": {"a": 4.34, "c": 13.2}, "sites": [["K", "4e", 0, 0, 0.3491], ["U", "2a", 0, 0, 0], ["O", "4c", 0, 0.5, 0], ["O", "4e", 0, 0, 0.146]], "relaxed_in": "r²SCAN", "starting_structure": "a measured one from the Crystallography Open Database"}, "values": {"sites": {"K": {"Vzz_1e21_V_per_m2": -1.44, "asymmetry": 0.0, "isotope": "39K", "quadrupole_coupling_size_MHz": 2.1, "highest_NQR_line_MHz": 1.05}, "U": {"Vzz_1e21_V_per_m2": 39.7, "asymmetry": 0.0, "Vzz_axis": "along c (towards a neighbouring O)"}, "O1": {"Vzz_1e21_V_per_m2": -2.93, "asymmetry": 0.36, "isotope": "17O", "quadrupole_coupling_size_MHz": 1.81, "highest_NQR_line_MHz": 0.53}, "O2": {"Vzz_1e21_V_per_m2": 1.21, "asymmetry": 0.0, "isotope": "17O", "quadrupole_coupling_size_MHz": 0.746, "highest_NQR_line_MHz": 0.224}}}, "ground_state": {"method": "r²SCAN", "program": "dft", "energy_above_hull_meV_per_atom": 0, "magnetic_order": "none"}, "run_times": {"this_property": ["r²SCAN single point with electric field gradients (7 atoms, 288 k-points, 800 eV cutoff): 20 s on 4 vCPUs (AMD EPYC)."]}}